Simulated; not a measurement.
{"formula": "ThPt2B2C", "space_group": "I4/mmm", "property": "optical response and colour of a metal", "method": {"name": "r²SCAN", "program": "dft", "known_error": "In our tests on 21 metals, its reflectance near 633 nm missed the measured one by 4 percentage points in the median, but by 19 to 28 in copper, TiN and AuAl₂, and in an earlier test by 38 in VN."}, "notes": ["The spectrum is that of independent particles, without local fields or spin–orbit coupling. The free electrons' damping isn't calculated, but taken as 0.1 eV. The transitions between bands are smeared by 0.1 eV, and their lifetimes, which would smooth peaks and dips, are left out.", "A reflectance is a flat surface's at normal incidence, and the colour is that of its mirror reflection in daylight. They and ε are means over polarisations. The film is free-standing and has that mean ε, and the sunlight is AM1.5G. The sphere is far smaller than the wavelength, and a value for a range is a mean over photon energy. The dip is the lowest clear local minimum from 390 to 750 nm, and its place is only rough.", "The lowest plasmon is taken as the first energy at which ε₁ rises through zero with an ε₂ under 2, or under 5 if that zero is sharp. The strongest peak of energy loss can lie far higher. Over 8 eV ε₁ often grazes zero, so the plasmon can be many eV wide, and another zero could have counted. Its energy hasn't been tested against measurement."], "structure": {"cell": {"a": 3.826, "c": 10.919}, "sites": [["Th", "2a", 0, 0, 0], ["Pt", "4d", 0, 0.5, 0.25], ["B", "4e", 0, 0, 0.3635], ["C", "2b", 0, 0, 0.5]], "relaxed_in": "r²SCAN", "starting_structure": "a calculated one from the Materials Project"}, "values": {"unscreened_plasma_energy_of_free_electrons_eV": 4.85, "least_unscreened_plasma_energy_over_polarisations_eV": 4.52, "polarisation_of_plasmon_and_onset": "along c", "lowest_plasmon_eV": 13.12, "interband_onset_eV": null, "reflectance_percent": {"450 nm": 38, "550 nm": 39, "633 nm": 43, "650 nm": 43}, "permittivity_at_633_nm": {"ε1": 2.3, "ε2": 13}, "dip_in_reflectance": {"wavelength_nm": 490, "reflectance_percent": 36}, "interband_ε2": {"0.5 eV": 45, "0.75 eV": 26, "1 eV": 15, "1.25 eV": 9.8, "1.5 eV": 12, "2 eV": 12, "3 eV": 11, "5 eV": 8.3}, "colour_CIELAB": {"L*": 69, "a*": 4, "b*": 3, "C*": 5}, "sunlight_absorbed_by_an_opaque_piece_percent": 49, "daylight_through_a_10_nm_film_percent": 38, "width_of_hyperbolic_range_eV": 0.0, "absorption_of_a_small_sphere_in_water_um2_per_um3": {"400 to 700 nm": 16, "700 to 1350 nm": 9.3}, "mean_interband_ε2_from_800_to_2500_nm": 19}, "ground_state": {"method": "r²SCAN", "program": "dft", "energy_above_hull_meV_per_atom": 33, "magnetic_order": "none"}, "notes_on_the_results": {"notes": ["The free electrons' plasma energy is 4.85 eV (4.5 across c and 5.5 along c). The plasmon is given for light polarised along c, where the crystal conducts best. That polarisation's ε₁ first rises through zero at 1.56 eV, but with an ε₂ of 12 that is too damped to count as a plasmon. The lowest zero that is sharp, or has little loss, is the plasmon at 13.12 eV.", "Up to 8 eV, the mean ε₂ of the transitions between bands has local peaks of 13 at 1.7 eV and 12 at 3.2 eV. For light polarised along c, the ε₂ of the transitions between bands is already over 1 at 0.3 eV, the lowest energy that is looked at, so no onset is given. A clear window, in which it stays under 1 just above the plasmon, is looked for only where the plasmon lies under 5 eV.", "The absorption of a small sphere of it in water has no strong, clear peak between 0.5 and 5 eV, but rises to 44 μm² per μm³ by 5 eV. The sphere's plasmon needs ε₁ near −3.5 and a small ε₂.", "From 5.10 eV to 6.19 eV, ε₁ is negative for one polarisation and positive for another, and that is the widest of several such stretches. But to count as hyperbolic it has to be larger in size than ε₂ in both, and no such range is 0.05 eV wide. Within that stretch it comes nearest at 5.80 eV, where ε is 3.0 + 8.7i across c and −0.64 + 7.0i along c."]}, "run_times": {"this_property": ["r²SCAN single point with independent-particle optics (6 atoms, 800 k-points, 48 empty bands): 4.6 min on 4 vCPUs (AMD EPYC)."]}}